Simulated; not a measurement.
{"subject": "Diffusion of one W adatom on Cu(111) with Ge in a quarter of its top layer", "series": ["Adatoms on Cu(111) with Ge in a quarter of its top layer, in which the adatom changes", "W adatoms on Cu(111), with a solute in a quarter of its top layer, in which the solute changes"], "substrate": "The cell has Cu₆₀Ge₄ and one adatom, in 10.07 × 10.07 Å at 60°, and is 21.7 Å high. It was cut from the fcc crystal (a = 3.561 Å in r²SCAN+rVV10), with close-packed rows along x, and its lowest 32 atoms are held. The added element's arrangement is a chosen model, p(2×2), and wasn't compared with others, such as mixed, clustered or misfitted ones. The clean slab was relaxed in each semilocal method, also from one random shake, which found nothing lower by over 0.02 eV. No other reconstruction was tried, whatever the real face does.", "method": {"r²SCAN+rVV10": "Plane-wave PAW in the DFT code, with a cutoff of 450 eV (the middle of a smooth one), 3 × 3 k-points centred on Γ, Gaussian smearing of 0.15 eV extrapolated to zero, and a dipole correction. Spin is collinear, with a free moment. Each site and saddle is converged to 0.03 eV/Å on DFT's own forces, and each saddle's DFT curvature along its path is negative or nearly zero, unless a doubt says otherwise. Forces had an SCF tolerance of 1e-6 eV an atom, which is looser than the default. Each energy had the default, and the program's search for lower electronic states.", "PBEsol": "Converged in the same way at its own lattice constant (+0.1%), with a cutoff of 420 eV. r²SCAN+rVV10's points didn't give its barriers, so it had a search of its own, from those paths.", "RPBE": "Converged in the same way at its own lattice constant (+3.2%), with a cutoff of 420 eV. Its points began at r²SCAN+rVV10's, and it had no search of its own for other sites or paths.", "search": "The learned potential PET-MAD-S v1.6.0 and then PET-OMat-S v1.0.0, corrected to this case's 47 r²SCAN+rVV10 points, proposed the structures. From 10 unlike places it found 4 sites and traced 6 paths between sites, and 5 exchanges with one surface atom, of which DFT followed the lowest if it came within about 0.6 eV of the hops. Every energy here is DFT's, but which sites a saddle joins, and the stability of each point in other directions, rest on that corrected potential.", "left_out": "The energies have no zero-point or thermal part, and no spin–orbit coupling. The cell is neutral, and the surface has no defects but those named."}, "known_errors": ["No measurement on a strained, capped, alloyed or partly covered metal was compared. Against 87 measured barriers on flat faces, mostly of metals, r²SCAN+rVV10's median error is 26% (0.08 eV), more often too high than too low, which misses our mark of 20%. Between cases that share an adatom or a substrate and differ by over 0.1 eV, it has the right order in 169 of 186 pairs, with a mean error of 47% of the mean difference. The measurements have errors too, and those of different laboratories sometimes differ severalfold. On the 67 that all three have, the median errors are 25% in r²SCAN+rVV10, 26% in PBEsol and 19% in RPBE.", "Against 26 measured adsorption energies of metal atoms, nearly all on metals, r²SCAN+rVV10's median error is 26% (0.53 eV; always guessing the measured median gives 15%), and it binds too strongly in 21. That misses our mark of 10%.", "A harder search from other starts, begun on another potential, was made for 24 random cases of this sort. It changed none of 31 barriers by over 0.03 eV, and 2 more had a value in only one of the searches. Rearranged structures are only met by chance, and it met one over 0.1 eV below the usual search's lowest in 1 of those cases. In one its lowest site was 1.6 eV (20%) higher.", "In 15 random cases on flat metals, two more layers with a finer k-mesh and more vacuum changed barriers by a mean of 0.01 eV (2% of their mean size) and at most 0.03 eV, and adsorption energies by a mean of 0.04 eV (1% or less of their mean size) and at most 0.14 eV. In 1 case the larger cell gave no barrier. In one more the two cells' lowest sites were unlike structures, 2.8 eV apart.", "In 11 random cases on flat metals, a wider cell changed barriers by a mean of 0.01 eV (3% of their mean size) and at most 0.07 eV, and adsorption energies by a mean of 0.04 eV (1% of their mean size) and at most 0.11 eV. In one more the two cells' lowest sites were unlike structures, 1.1 eV apart."], "meanings": "An adsorption energy is from the clean slab and the free atom, and is negative where the atom binds. A barrier for hopping is the highest saddle on the lowest route that was found from the adatom's lowest site to a copy of it, less that site's energy. A structure counts as rearranged, and not as a site, if an atom of the slab has left its place, or if the adatom lies over 2 Å below where it would touch the slab from above (by covalent radii). In an exchange the adatom takes a surface atom's place, and that atom becomes the adatom. Its barrier also counts from the lowest site.", "doubts": ["Some of these results are doubtful; see the notes after them."], "energies_eV": {"barrier for hopping, in the easiest direction": {"r²SCAN+rVV10": 0.089, "PBEsol": 0.079, "RPBE": 0.096}, "barrier for exchange with a surface atom": {"r²SCAN+rVV10": 0.151, "PBEsol": 0.082}, "adsorption energy": {"r²SCAN+rVV10": -2.903, "PBEsol": -3.548, "RPBE": -2.548}, "energy after an exchange, from the adatom's lowest site": {"r²SCAN+rVV10": -2.826}, "adsorption energy in the rearranged structure": {"r²SCAN+rVV10": -5.82}}, "not_found": ["The barrier for exchange with a surface atom isn't given in RPBE. Its saddle lies 0.02 eV above the lowest site, but it begins at another site, and in RPBE the lowest way to there that was traced takes about 0.05 eV."], "agreement_between_methods": ["The barrier for hopping spans 0.017 eV among these 3 methods, or 19% of their mean size.", "The adsorption energy spans 1.000 eV among these 3 methods, or 33% of their mean size.", "Of the easiest hop and exchange, the easiest hop is lower in r²SCAN+rVV10, while the two lie within 0.02 eV in PBEsol.", "They agree on the sign of each energy that more than one of them gives."], "rates_per_second": {"about": "At 25, 100, 250 and 400 °C, for crossing one copy of that saddle from the site that its barrier counts from, by transition-state theory with no tunnelling or recrossing. The prefactors haven't been checked against measurements, and an error of 0.1 eV in a barrier changes a rate 49-fold at 25 °C and 5.6-fold at 400 °C.", "hopping, in the easiest direction": {"prefactor": "6.2e12, 7.8e12, 1.1e13, 1.4e13 (assumed to be kT/h, so these rates may be tenfold off or more)", "note": "The barrier is under 3 kT from 100 °C in r²SCAN+rVV10, PBEsol and RPBE. The motion is then no longer by separate hops, and the rate is only a scale.", "r²SCAN+rVV10": "1.9e11, 4.9e11, 1.5e12, 3.0e12", "PBEsol": "2.9e11, 6.7e11, 1.9e12, 3.6e12", "RPBE": "1.5e11, 3.9e11, 1.3e12, 2.7e12", "fastest_over_slowest": "1.9, 1.7, 1.5, 1.3"}, "exchange with a surface atom": {"prefactor": "6.2e12, 7.8e12, 1.1e13, 1.4e13 (assumed to be kT/h, so these rates may be tenfold off or more)", "note": "The barrier is under 3 kT from 100 °C in PBEsol, and from 400 °C in r²SCAN+rVV10. The motion is then no longer by separate hops, and the rate is only a scale.", "r²SCAN+rVV10": "1.7e10, 7.1e10, 3.8e11, 1.0e12", "PBEsol": "2.6e11, 6.1e11, 1.8e12, 3.4e12", "fastest_over_slowest": "15, 8.5, 4.6, 3.3"}}, "routes_in_r²SCAN+rVV10": {"barrier for hopping, in the easiest direction": "Routes of this height span the whole plane. On the corrected potential one of them has 4 moves, of 2.0, 0.8, 0.8 and 2.0 Å, and advances by (-2.5, -4.4) Å.", "barrier for exchange with a surface atom": "On the corrected potential the Ge atom that is pushed out ends 3.3 Å from where the adatom was."}, "sites_and_saddles_in_r²SCAN+rVV10": {"lowest site": {"place": "0.2 Å from a bridge", "nearest_neighbours_A": "2 Cu at 2.49, 1 Ge at 2.52", "height_over_the_clean_slab's_outermost_atom_A": 1.77, "most_displaced_atom_of_the_slab": "Ge, by 0.30 Å", "adatom's_Bader_charge_e": 0.29, "adatom's_Hirshfeld_moment_muB": 3.45, "cell's_moment_muB": 3.38, "change_in_the_work_function_eV": -0.63, "atoms_around_the_adatom_A": "W 0.00 0.00 0.00; Cu -0.91 -1.02 -2.08; Cu 0.43 1.30 -2.08; Ge 1.76 -1.01 -1.49; Cu -2.05 1.19 -1.83; Cu 0.43 -3.14 -1.96; Cu 2.94 1.21 -1.96; Ge -3.39 -0.97 -1.77; Ge -0.85 3.43 -1.77; Cu -0.84 0.49 -4.07"}, "saddle of the hop": {"energy_over_the_lowest_site_eV": 0.089, "place": "0.6 Å from a bridge", "nearest_neighbours_A": "1 Cu at 2.37, 1 Cu at 2.60, 1 Ge at 2.64, 1 Cu at 2.70", "height_over_the_clean_slab's_outermost_atom_A": 1.66, "most_displaced_atom_of_the_slab": "Ge, by 0.53 Å", "adatom's_Bader_charge_e": 0.34, "adatom's_Hirshfeld_moment_muB": 3.22, "cell's_moment_muB": 3.29, "change_in_the_work_function_eV": -0.52, "adatom's_rough_share_of_the_motion_along_the_path": 0.43, "atoms_around_the_adatom_A": "W 0.00 0.00 0.00; Cu 0.19 0.85 -2.20; Cu -1.09 -1.45 -1.87; Ge -2.28 0.71 -1.13; Cu 1.42 -1.43 -1.79; Ge 2.64 0.71 -1.36; Cu -1.08 2.91 -1.84; Cu 1.45 2.93 -1.85; Ge 0.19 -3.69 -1.68; Cu -1.10 -0.02 -3.98"}, "saddle of the exchange": {"energy_over_the_lowest_site_eV": 0.151, "nearest_neighbours_A": "1 Ge at 2.37, 1 Cu at 2.37, 1 Cu at 2.47", "height_over_the_clean_slab's_outermost_atom_A": 1.52, "most_displaced_atom_of_the_slab": "Ge, by 1.24 Å, with its neighbours 1 Cu at 2.30, 1 Cu at 2.36, 1 W at 2.37 Å", "adatom's_Bader_charge_e": 0.36, "adatom's_Hirshfeld_moment_muB": 2.51, "cell's_moment_muB": 2.8, "change_in_the_work_function_eV": -0.41, "adatom's_rough_share_of_the_motion_along_the_path": 0.32, "atoms_around_the_adatom_A": "W 0.00 0.00 0.00; Ge 1.78 1.46 -0.55; Cu -0.18 -1.37 -1.93; Cu -1.42 0.99 -1.76; Cu 2.23 -0.94 -1.58; Cu -2.64 -1.19 -1.67; Cu 0.00 3.03 -1.67; Cu -0.08 0.28 -3.79; Cu 1.25 -3.32 -1.69; Ge -1.38 -3.38 -1.50"}, "end of the exchange": {"energy_over_the_lowest_site_eV": -2.826, "nearest_neighbours_A": "1 Ge at 2.42, 1 Cu at 2.52, 2 Cu at 2.53, 3 Cu at 2.54, 1 Cu at 2.55, 2 Cu at 2.60", "height_over_the_clean_slab's_outermost_atom_A": -0.28, "most_displaced_atom_of_the_slab": "Ge, by 2.17 Å, with its neighbours 1 W at 2.42, 2 Cu at 2.51 Å", "place": "in the place of the atom that it pushed out", "adatom's_Bader_charge_e": 0.4, "adatom's_Hirshfeld_moment_muB": 0.0, "change_in_the_work_function_eV": 0.21, "atoms_around_the_adatom_A": "W 0.00 0.00 0.00; Ge 1.11 0.64 2.05; Cu -1.27 -0.73 -2.05; Cu 0.03 1.50 -2.03; Cu 1.32 -0.72 -2.03; Cu -1.27 -2.19 0.12; Cu -2.53 0.00 0.12; Cu 1.30 -2.19 0.13; Cu -1.25 2.22 0.13; Cu 2.59 -0.01 0.13; Cu 1.29 2.25 0.13; Cu 0.02 -2.88 -1.98; Cu -2.48 1.46 -1.98; Cu 2.53 1.46 -1.98"}, "other site 1": {"energy_over_the_lowest_site_eV": 0.069, "place": "0.7 Å from the site atop an atom", "nearest_neighbours_A": "1 Cu at 2.35, 2 Cu at 2.65", "height_over_the_clean_slab's_outermost_atom_A": 1.62, "most_displaced_atom_of_the_slab": "Ge, by 0.54 Å", "adatom's_Bader_charge_e": 0.36, "adatom's_Hirshfeld_moment_muB": 2.94, "cell's_moment_muB": 3.04, "change_in_the_work_function_eV": -0.5, "atoms_around_the_adatom_A": "W 0.00 0.00 0.00; Cu 0.00 0.80 -2.21; Cu 1.25 -1.50 -1.79; Cu -1.25 -1.50 -1.79; Ge 2.40 0.65 -1.10; Ge -2.40 0.65 -1.10; Cu 1.26 2.86 -1.81; Cu -1.26 2.86 -1.81; Ge 0.00 -3.77 -1.65; Cu -1.30 -0.09 -3.95; Cu 1.30 -0.09 -3.95"}, "rearranged structure": {"energy_over_the_lowest_site_eV": -2.917, "nearest_neighbours_A": "1 Ge at 2.44, 1 Ge at 2.54, 1 Cu at 2.54, 3 Cu at 2.56, 2 Cu at 2.57, 1 Cu at 2.58, 1 Cu at 2.62", "height_over_the_clean_slab's_outermost_atom_A": -0.22, "most_displaced_atom_of_the_slab": "Cu, by 2.59 Å, with its neighbours 1 Ge at 2.45, 1 Cu at 2.45, 1 Cu at 2.48, 1 Cu at 2.49, 1 Cu at 2.50, 1 Cu at 2.53, 1 Cu at 2.55, 1 Cu at 2.58, 1 W at 2.62, 1 Cu at 2.63 Å", "adatom's_Bader_charge_e": 0.42, "adatom's_Hirshfeld_moment_muB": 0.0, "change_in_the_work_function_eV": 0.14, "atoms_around_the_adatom_A": "W 0.00 0.00 0.00; Ge 1.29 0.60 1.98; Ge -2.52 -0.02 0.31; Cu 1.28 -2.19 0.06; Cu 0.04 1.48 -2.08; Cu -1.26 -0.74 -2.10; Cu 1.30 -0.73 -2.08; Cu -1.25 -2.24 0.07; Cu -1.23 2.25 0.04; Cu 1.27 2.24 0.05; Cu 2.62 -0.02 0.02; Cu -2.48 1.45 -2.02; Cu 0.03 -2.90 -2.03; Cu 2.54 1.47 -2.03"}}, "in_the_other_searches": {"PBEsol": {"lowest site": {"place": "0.2 Å from a bridge", "nearest_neighbours_A": "1 Cu at 2.32, 1 Ge at 2.35, 1 Cu at 2.58, 1 Cu at 2.59", "size_of_the_adatom's_moment_muB": 1.34}, "saddle of the easiest hop": {"place": "0.4 Å from a bridge", "nearest_neighbours_A": "1 Cu at 2.33, 1 Ge at 2.42, 1 Cu at 2.43", "size_of_the_adatom's_moment_muB": 1.96}}}, "clean_surface": {"work_function_eV": {"r²SCAN+rVV10": 4.84, "PBEsol": 4.8, "RPBE": 4.52}, "top_layer's_d_band_centre_from_the_Fermi_level_eV": {"r²SCAN+rVV10": {"Cu": -2.83}}}, "free_atom": {"moment_muB": {"r²SCAN+rVV10": 6.0, "PBEsol": 6.0, "RPBE": 6.0}, "note": "Each is that method's lowest state, while the real atom has 4 unpaired electrons (by ASE's table)."}, "notes_on_the_results": {"doubts": ["The search met a structure in which the atom has gone beneath the surface, or displaced or reacted with its atoms, and which is 2.92 eV lower in r²SCAN+rVV10 and 3.19 eV lower in PBEsol. So any barriers are those of a metastable adatom, and the barrier to that structure, which wasn't calculated, may be lower.", "The methods give the adatom unlike spins at its lowest site, with 3.5 μB in r²SCAN+rVV10, 1.3 μB in PBEsol and 2.9 μB in RPBE."]}, "run_times": ["r²SCAN+rVV10 relaxation of a bulk metal in the DFT code (1 atoms): 8 s on 8 vCPUs (AMD EPYC).", "r²SCAN+rVV10 relaxation of a clean slab (64 atoms): 292 s on 16 vCPUs (AMD EPYC).", "search for sites and paths on the learned potential PET-MAD-S v1.6.0 (65 atoms): 947 s on 8 vCPUs (AMD EPYC).", "r²SCAN+rVV10 single points that steer the search in the DFT code, 13 runs (65 atoms): 131 to 394 s each on 16 vCPUs (AMD EPYC, AMD EPYC 9755, Intel Xeon).", "search for sites and paths on the learned potential PET-OMat-S v1.0.0, corrected to the DFT points so far (65 atoms): 326 s on 16 vCPUs (AMD EPYC).", "search for sites and paths on the learned potential PET-OMat-S v1.0.0, corrected to the DFT points so far, 8 runs (65 atoms): 223 to 455 s each on 8 vCPUs (AMD EPYC, Intel Xeon).", "r²SCAN+rVV10 points that settle a minimum, and its search for lower states, in the DFT code, 4 runs (65 atoms): 234 to 632 s each on 16 vCPUs (AMD EPYC, Intel Xeon).", "r²SCAN+rVV10 points that settle a saddle, and its search for lower states, in the DFT code, 5 runs (65 atoms): 469 to 1,339 s each on 16 vCPUs (AMD EPYC, Intel Xeon).", "r²SCAN+rVV10 single point of a clean slab, with the search for lower states, in the DFT code (64 atoms): 397 s on 16 vCPUs (AMD EPYC).", "r²SCAN+rVV10 states of a free atom in the DFT code (1 atoms): 31 s on 8 vCPUs (AMD EPYC).", "PBEsol relaxation of a bulk metal in the DFT code (1 atoms): 7 s on 8 vCPUs (AMD EPYC).", "PBEsol relaxation of a clean slab, 2 runs (64 atoms): 28 to 260 s each on 16 vCPUs (AMD EPYC).", "PBEsol single point of a clean slab, with the search for lower states, in the DFT code (64 atoms): 277 s on 16 vCPUs (AMD EPYC).", "PBEsol states of a free atom in the DFT code (1 atoms): 13 s on 8 vCPUs (AMD EPYC).", "PBEsol points that settle a minimum, and its search for lower states, in the DFT code, 6 runs (65 atoms): 212 to 742 s each on 16 vCPUs (AMD EPYC, Intel Xeon).", "PBEsol points that settle a saddle, and its search for lower states, in the DFT code, 6 runs (65 atoms): 278 to 827 s each on 16 vCPUs (AMD EPYC, Intel Xeon).", "PBEsol single points that steer the search in the DFT code, 9 runs (65 atoms): 85 to 305 s each on 16 vCPUs (AMD EPYC, AMD EPYC 9755, Intel Xeon).", "RPBE relaxation of a bulk metal in the DFT code (1 atoms): 6 s on 8 vCPUs (AMD EPYC).", "RPBE relaxation of a clean slab, 2 runs (64 atoms): 23 to 241 s each on 16 vCPUs (AMD EPYC).", "RPBE single point of a clean slab, with the search for lower states, in the DFT code (64 atoms): 219 s on 16 vCPUs (AMD EPYC).", "RPBE states of a free atom in the DFT code (1 atoms): 13 s on 8 vCPUs (AMD EPYC).", "RPBE points that settle a minimum, and its search for lower states, in the DFT code, 2 runs (65 atoms): 255 to 682 s each on 16 vCPUs (AMD EPYC, Intel Xeon).", "RPBE points that settle a saddle, and its search for lower states, in the DFT code, 3 runs (65 atoms): 309 to 734 s each on 16 vCPUs (AMD EPYC, Intel Xeon)."]}